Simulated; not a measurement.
{"formula": "Nb6MnGa", "space_group": "Pm-3", "property": "Bader charges", "method": {"name": "r²SCAN, with Bader's analysis of the density", "program": "our DFT code", "known_error": "In our tests on over 100 crystals, our DFT code's and VASP's mean charges of an element differed by 0.01 e in the median, and by about 0.3 e at most, in perchlorates, where our DFT code's match a calculation with all the electrons."}, "notes": ["A Bader charge is not an oxidation state: in a salt it's usually smaller, and in an alloy it also counts how the atoms share the space.", "Our own script averages the atoms' charges, and gives any maximum of the density on a bond between two like atoms of a non-metal or metalloid to those atoms.", "Electrons between the atoms, as in an electride, count as an atom's unless the density has a maximum there.", "The remaining notes are on the crystal's structure and ground state.", "r²SCAN can give a metal moments that are too large, or that the real one lacks, and can choose the wrong order."], "structure": {"cell": {"a": 5.159}, "sites": [["Nb", "6f", 0.2452, 0, 0.5], ["Mn", "1a", 0, 0, 0], ["Ga", "1b", 0.5, 0.5, 0.5]], "relaxed_in": "r²SCAN", "starting_structure": "a calculated one from the Alexandria database"}, "values": {"mean_charges_e": {"Nb": 0.26, "Mn": -0.58, "Ga": -0.98}, "mean_basin_volumes_Å3": {"Nb": 17.2, "Mn": 16.1, "Ga": 18.2}}, "ground_state": {"method": "r²SCAN", "program": "our DFT code", "energy_above_hull_meV_per_atom": 0, "magnetic_order": "ferrimagnetic"}, "run_times": {"this_property": ["Our DFT code, r²SCAN single point with Bader charges (8 atoms, 686 k-points, spin-polarised): 65 s on 4 vCPUs (AMD EPYC)."]}}